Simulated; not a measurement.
{"material": "amorphous AlN", "defect": "Gd in place of Al", "method": "These results are calculated by density functional theory, in the hybrid HSE06 unless a key names another functional. The film is modelled by 6 periodic cells, with no surface, which were chosen from 12 for a low energy and a wide gap. First the learned potential PET-MAD-S 1.6 quenched them from the melt at about 100 K/ps, with springs to keep hot anions from pairing. r²SCAN then aged each by keeping whichever of over 100 local disturbances lowered it, and r²SCAN+rVV10 relaxed it to zero stress. Plain r²SCAN then relaxed its atoms once more. Each site is a random Al atom of a cell. The film only relaxes about the defect, and isn't melted or annealed with it, so an impurity that was there during growth may be bonded otherwise. Our plane-wave PAW DFT code relaxed each charge at fixed volume and spin, first in r²SCAN (500 eV) from distorted starts and from the neighbouring charges' structures, and then in HSE06 (450 eV) from the best of those, at the k-point (¼, ¼, ¼), with Γ too for the band edges. Spin–orbit coupling and zero-point motion are left out. Charged cells have Kumagai and Oba's correction, and vertical levels that of Gake et al., both in our own code, with the film's dielectric constants from perturbation theory in r²SCAN, at Γ in one to three of its cells. A carrier that is trapped away from the defect gets a point charge of its own, even in a neutral cell. With a distant carrier the correction is rough, and can be off by more than the error stated below.", "known_error": "In our tests, mostly on vacancies, H and main-group guests in oxides and nitrides, a site's thermodynamic level in HSE06 moved by 0.05 eV in VASP at the same structures (root mean square), by 0.2 in a cell four times as large, and by 0.2 with 60% more starts, which moved a mean of six sites by 0.1. Most hardly moved, and a few by 1 eV or more. Those starts moved HSE06's vertical levels by 0.4 eV, and formation energies in both HSE06 and r²SCAN by 0.2, apart from two sites in Si₃N₄. Where we compared them, HSE06's gaps of such cells lay from about 1.5 eV under measured ones (SiO₂ and AlN) to about 1 over (Nb₂O₅), so whether a level near an edge is in a real film's gap isn't settled.", "check_against_measurements": "We found no measured level of an identified defect in an amorphous nitride. In HSE06, eleven vertical levels in amorphous oxides were 0.9 eV from measured absorption, photoemission and detrapping energies (root mean square), which misses our bar of 0.6, though an absorption also has the attraction that these leave out. The error in a change was 1.2 eV, against 2.1 for predicting none. HSE06's thermodynamic levels in two silicate glasses failed against redox potentials in melts: under 80% of pairs were in order, and changes were worse than predicting none. A melt compensates each charge and these cells don't, and the errors follow the defect's charge, by about 1 eV for each unit.", "warnings": ["Where a relaxed state has an unpaired hole on the film's anions, its spin was only tried parallel to the 4f shell's."], "definitions": "A level is the Fermi level at which two relaxed charges are equal in energy, whatever barrier lies between them. A vertical level keeps the atoms of its first charge, and has no attraction between electron and hole. Each method's edges are its own highest filled and lowest empty levels of the same cell with nothing added. They can be tail states, and they and the film's own traps can lie on the miscoordinated atoms that a fast quench leaves. U is the level at which a charge gains an electron less that at which it loses one. It is given only at sites where every carrier is on or beside the defect, and the spin on the Gd changes in both steps with no bond between anions made or broken, so its mean needn't be the difference of the mean levels. A carrier counts as spread if under about half of it lies in a sphere of 15 atoms' volume. So small a cell can't hold a shallow, hydrogen-like state. A state with no unpaired electron is spin-restricted. Each method has its own state of each charge, which is the lowest that it found, except that one with a spread carrier has to be 0.7 eV lower to count, and one with a carrier trapped elsewhere 0.5 eV. Charges that weren't tried can be lower, as the film itself can trap further carriers. A bond is any contact within 0.45 Å of the covalent radii's sum that no third atom bridges at over 80°. But two cations, or two anions, that have two N or O neighbours in common count as bonded only if they share a filled orbital near the gap. Formation energies have the Fermi level at the method's own valence edge, and exchange atoms with hcp Gd and fcc Al. They leave out what the glass itself gained, where undoing the defect shows a gain. If the Gd held all the change, its formal valence would be the charge plus 3. An atom's spin or share is that in its Voronoi cell. Where a state lists contacts between the film's cations, two that have an N or O neighbour in common appear only if they share a filled orbital near the gap. A real bond can be missing from that list.", "charges_tried": ["+1", "0", "−1"], "site": "2 of 6", "place_angstrom": [0.39, 6.34, 3.15], "bonds_of_the_Al_that_was_there_in_r2scan": "N at 1.89, N at 1.90, N at 1.92, N at 1.92 Å", "the_host_cells_atoms_by_number_of_bonds_in_r2scan": {"Al": {"4": 53, "5": 1}, "N": {"3": 3, "4": 47, "5": 4}}, "structure_before_relaxing_made_from_the_r2scan_host": {"lattice_angstrom": [[10.742, 0.172, 0.075], [0.171, 10.471, 0.019], [0.075, 0.019, 10.5]], "positions_angstrom": {"Al1": [9.69, 9.72, 7.01], "Al2": [7.96, 9.55, 8.85], "Al3": [1.44, 8.72, 1.85], "Al4": [10.16, 3.33, 4.6], "Al5": [1.28, 1.57, 2.38], "Al6": [2.78, 4.2, 3.59], "Al7": [6.83, 9.28, 5.99], "Al8": [10.4, 0.65, 5.07], "Al9": [3.72, 4.51, 6.25], "Al10": [6.94, 7.58, 0.32], "Al11": [4.84, 2.05, 5.24], "Al12": [8.0, 5.12, 9.97], "Al13": [9.15, 7.67, 5.15], "Al14": [3.3, 7.26, 6.69], "Al15": [6.4, 3.87, 7.47], "Al16": [8.23, 5.8, 2.76], "Al17": [6.17, 9.57, 2.76], "Al18": [10.28, 2.61, 10.4], "Al19": [5.05, 0.64, 0.09], "Al20": [1.23, 2.84, 7.43], "Al21": [0.98, 8.17, 5.29], "Al22": [10.29, 7.04, 7.98], "Al23": [7.89, 0.33, 0.85], "Al24": [9.66, 4.16, 7.92], "Al25": [7.35, 6.65, 7.87], "Al26": [6.03, 6.6, 5.17], "Al27": [0.75, 3.98, 2.06], "Al28": [9.0, 8.18, 1.91], "Al29": [2.38, 1.64, 5.2], "Al30": [8.74, 3.0, 1.98], "Al31": [2.7, 0.1, 10.37], "Al32": [10.61, 9.78, 9.91], "Al33": [7.98, 2.14, 9.49], "Al34": [5.94, 2.25, 2.35], "Al35": [1.61, 10.34, 7.5], "Al36": [5.25, 5.43, 2.08], "Al37": [3.67, 3.27, 0.72], "Al38": [10.5, 6.81, 0.25], "Al39": [5.08, 8.67, 8.66], "Al40": [6.81, 4.18, 4.36], "Al41": [6.09, 0.75, 7.74], "Al42": [3.8, 10.45, 2.84], "Al43": [4.26, 8.19, 0.99], "Al44": [1.86, 4.78, 9.13], "Al45": [0.87, 5.23, 5.67], "Al46": [8.82, 1.64, 6.78], "Al47": [7.56, 1.15, 4.05], "Al48": [3.49, 7.35, 3.75], "Al49": [4.03, 9.53, 5.79], "Al50": [2.53, 5.95, 1.22], "Al51": [3.65, 2.29, 8.17], "Al52": [4.74, 5.85, 9.6], "Al53": [2.29, 7.85, 9.4], "N54": [0.79, 4.61, 3.87], "N55": [3.53, 5.72, 2.81], "N56": [0.39, 3.41, 9.02], "N57": [9.34, 7.14, 3.39], "N58": [7.48, 7.48, 6.11], "N59": [5.32, 9.75, 7.14], "N60": [4.55, 7.74, 5.32], "N61": [1.57, 7.81, 3.53], "N62": [0.93, 6.51, 9.1], "N63": [2.83, 3.93, 7.79], "N64": [2.39, 3.09, 2.1], "N65": [3.68, 1.76, 9.99], "N66": [10.7, 3.88, 6.39], "N67": [8.13, 2.98, 7.82], "N68": [7.93, 10.48, 7.16], "N69": [1.64, 9.71, 9.27], "N70": [3.88, 7.24, 8.48], "N71": [10.51, 8.65, 0.97], "N72": [5.34, 3.69, 1.46], "N73": [2.52, 7.71, 0.72], "N74": [2.37, 1.4, 7.1], "N75": [3.26, 4.91, 10.36], "N76": [5.11, 0.66, 1.93], "N77": [10.51, 0.79, 7.04], "N78": [9.68, 8.77, 8.57], "N79": [5.3, 2.29, 7.2], "N80": [2.29, 8.91, 6.43], "N81": [6.5, 5.85, 3.45], "N82": [7.02, 9.94, 4.32], "N83": [5.84, 4.86, 5.97], "N84": [10.11, 9.33, 5.25], "N85": [6.37, 5.2, 8.84], "N86": [0.86, 1.57, 4.19], "N87": [4.47, 8.69, 2.73], "N88": [8.46, 3.47, 0.13], "N89": [6.22, 2.47, 4.19], "N90": [2.58, 5.88, 5.79], "N91": [8.96, 5.8, 8.41], "N92": [6.87, 8.1, 9.02], "N93": [9.37, 0.86, 10.11], "N94": [3.4, 3.2, 4.99], "N95": [10.62, 6.93, 6.13], "N96": [10.56, 2.64, 1.69], "N97": [3.75, 0.51, 4.64], "N98": [8.46, 6.46, 0.81], "N99": [8.97, 1.82, 4.99], "N100": [5.36, 6.72, 0.66], "N101": [0.66, 5.66, 1.41], "N102": [6.74, 0.72, 9.64], "N103": [7.73, 1.5, 2.19], "N104": [7.48, 9.09, 1.38], "N105": [2.2, 10.48, 1.74], "N106": [8.65, 4.13, 3.47], "N107": [4.48, 9.54, 10.19], "Gd108": [0.39, 6.34, 3.15]}}, "gap_in_hse06_ev": 3.49, "gap_in_r2scan_ev": 2.74, "levels": [{"charges": "+1/0", "above_valence_edge_in_hse06_ev": 0.72, "below_conduction_edge_in_hse06_ev": 2.77, "above_valence_edge_in_r2scan_ev": 0.21, "notes_on_hse06": ["Here a carrier lies mainly on the film's atoms beyond the defect's first neighbours at charge +1, in a trap that the film has anyway or that the defect made."]}, {"charges": "0/−1", "above_valence_edge_in_hse06_ev": 3.4, "below_conduction_edge_in_hse06_ev": 0.09, "above_valence_edge_in_r2scan_ev": 2.75, "notes_on_hse06": ["Here a carrier lies mainly on the film's atoms beyond the defect's first neighbours at charge −1, in a trap that the film has anyway or that the defect made."]}], "states_in_hse06": [{"charge": "+1", "unpaired_electrons": 8, "carriers": "some trapped elsewhere in the film", "lowest_of_the_charges_tried_at_fermi_levels": "below 0.72 eV", "formation_energy_in_r2scan_ev": 1.11, "correction_included_in_hse06_ev": 0.39, "bonds_of_the_added_Gd": "N at 2.22, N at 2.26, N at 2.29, N at 2.33, N at 2.56 Å", "atoms_with_most_spin": [{"atom": "Gd108", "spin": 7.0}, {"atom": "N90", "spin": 0.68, "from_the_added_atom_angstrom": 3.7, "bonds": "Al at 1.82, Al at 1.83, Al at 1.87 Å"}, {"atom": "N63", "spin": 0.19, "from_the_added_atom_angstrom": 5.6, "bonds": "Al at 1.88, Al at 1.91, Al at 1.94, Al at 2.00 Å"}], "other_minima": [{"uncorrected_energy_over_this_in_hse06_ev": 0.39, "unpaired_electrons": 8}], "unpaired_electrons_tried_in_either_method": [8], "starts": {"HSE06": 4, "r²SCAN": 10}, "largest_force_ev_per_angstrom": 0.024, "relaxed_positions_of_atoms_that_moved_over_0.15_angstrom": {"Al7": [6.68, 9.34, 6.09], "Al9": [3.96, 4.34, 6.26], "Al13": [8.52, 8.4, 4.71], "Al16": [8.03, 5.87, 2.7], "Al28": [8.9, 8.18, 1.68], "Al45": [0.99, 5.07, 5.77], "N54": [0.9, 4.37, 3.95], "N57": [8.83, 7.4, 3.28], "N58": [7.36, 7.59, 6.08], "N61": [1.71, 8.11, 3.62], "N81": [6.36, 5.79, 3.48], "N82": [7.19, 9.82, 4.32], "N90": [2.74, 5.68, 6.03], "N95": [10.87, 6.86, 6.06], "N104": [7.42, 9.15, 1.22], "Gd108": [0.16, 6.44, 3.43]}}, {"charge": "0", "unpaired_electrons": 7, "carriers": "on or beside the defect", "lowest_of_the_charges_tried_at_fermi_levels": "above 0.72 eV and below 3.40 eV", "formation_energy_in_r2scan_ev": 1.32, "bonds_of_the_added_Gd": "N at 2.23, N at 2.24, N at 2.25, N at 2.27, N at 2.75, N at 3.08 Å", "atoms_with_most_spin": [{"atom": "Gd108", "spin": 7.0}], "unpaired_electrons_tried_in_either_method": [7], "starts": {"HSE06": 3, "r²SCAN": 14}, "largest_force_ev_per_angstrom": 0.014, "relaxed_positions_of_atoms_that_moved_over_0.15_angstrom": {"N54": [0.84, 4.36, 3.9], "N57": [9.0, 7.3, 3.4], "N61": [1.76, 8.19, 3.62], "N101": [0.67, 5.48, 1.21]}}, {"charge": "−1", "unpaired_electrons": 8, "carriers": "some trapped elsewhere in the film", "lowest_of_the_charges_tried_at_fermi_levels": "above 3.40 eV", "formation_energy_in_r2scan_ev": 4.07, "correction_included_in_hse06_ev": -0.08, "bonds_of_the_added_Gd": "N at 2.21, N at 2.26, N at 2.28, N at 2.34, N at 2.54 Å", "shortest_new_or_shortened_unbridged_contacts_between_the_films_cations": ["Al2–Al23 at 2.68 Å"], "atoms_with_most_spin": [{"atom": "Gd108", "spin": 7.0}, {"atom": "Al2", "spin": 0.33, "from_the_added_atom_angstrom": 6.5, "bonds": "N at 1.83, N at 1.90, N at 1.99, Al at 2.68 Å"}, {"atom": "Al23", "spin": 0.13, "from_the_added_atom_angstrom": 5.8, "bonds": "N at 1.88, N at 1.91, N at 2.00, N at 2.04, Al at 2.68 Å"}], "unpaired_electrons_tried_in_either_method": [8], "starts": {"HSE06": 3, "r²SCAN": 12}, "largest_force_ev_per_angstrom": 0.024, "relaxed_positions_of_atoms_that_moved_over_0.15_angstrom": {"Al2": [8.06, 9.43, 8.89], "Al7": [6.65, 9.31, 6.12], "Al13": [8.5, 8.41, 4.69], "Al16": [8.02, 5.87, 2.68], "Al22": [10.36, 7.01, 7.84], "Al23": [7.86, 0.29, 0.68], "Al28": [8.86, 8.2, 1.66], "Al45": [1.05, 5.12, 5.74], "N54": [0.86, 4.38, 3.93], "N57": [8.82, 7.39, 3.26], "N59": [5.23, 9.85, 7.21], "N61": [1.7, 8.12, 3.61], "N78": [9.76, 8.71, 8.45], "N81": [6.34, 5.8, 3.46], "N82": [7.17, 9.83, 4.35], "N90": [2.74, 5.83, 5.71], "N93": [9.44, 0.98, 10.06], "N95": [10.84, 6.87, 6.03], "N102": [6.68, 0.91, 9.69], "N104": [7.31, 9.11, 1.34], "Gd108": [0.15, 6.46, 3.44]}}]}